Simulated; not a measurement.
{"title": "On GaF₃(01-12) with one added GaF₃ unit, one Ga atom takes 3 CH₃ in exchange for the surface's halide", "sort": "ligand exchange", "process": "A model of a step in thermal atomic layer etching. Materials and reagents are varied systematically, so this pair needn't be a known or workable etch.", "surface": "GaF₃(01-12) with one added GaF₃ unit. The reacting atom is the added Ga. It starts with 6 F as neighbours, of which 1 F is terminal.", "notation": "Each energy is that of its equation's right side less the left, so it's negative where energy is released. What isn't in square brackets is a gas.", "series": [{"series": "On fluorides and fluorinated surfaces, a metal atom takes 3 CH₃ in exchange for the surface's halide", "what_changes": "the surface", "here": "GaF₃(01-12) with one added GaF₃ unit"}, {"series": "On surfaces of GaF₃, a metal atom takes 3 CH₃ in exchange for the surface's halide", "what_changes": "the face or the site", "here": "GaF₃(01-12) with one added GaF₃ unit"}, {"series": "On GaF₃(01-12) with one added GaF₃ unit, one Ga atom takes 3 of an anionic ligand in exchange for the surface's halide", "what_changes": "the ligand", "here": "CH₃"}, {"series": "On GaF₃(01-12) with one added GaF₃ unit, one Ga atom takes one CH₃ after another", "what_changes": "their number", "here": 3}, {"series": "On fluorides and fluorinated surfaces, a metal atom takes as many CH₃ as its valence", "what_changes": "the surface", "here": "GaF₃(01-12) with one added GaF₃ unit"}], "method": {"slab": "The slab was cut from the crystal, at r²SCAN+rVV10's lattice, as a stoichiometric and nonpolar one whose ending the learned potential PET-MAD chose. Both its sides were relaxed in r²SCAN+rVV10 before its lowest atoms were held. One formula unit was then put on top, in the lowest place that the potential found, as a model of a rough surface. For this record DFT relaxed all but the 56 held atoms of the slab's 196 (Ga₄₉F₁₄₇), in a periodic cell of 14.21 by 14.21 Å at 86° (2.01 nm²) that is 32.5 Å high.", "dft": "Plane-wave PAW DFT in our DFT code, with a cutoff of 570 eV (around which the plane waves fade out), the Γ point alone, Gaussian smearing of 0.02 eV and a dipole correction. Each gas is one molecule in a box, at the same cutoff. Structures were converged on r²SCAN+rVV10's own forces, to 0.03 eV/Å unless a doubt says otherwise, by our optimiser, in which a learned potential only chooses the next point. Each energy is then a single point with a search for lower electronic states, magnetic ones included. The values in HSE06-D3(BJ), rev-vdW-DF2, RPBE and ωB97M-V are such single points on r²SCAN+rVV10's structures, and not those methods' own minima or saddles. RPBE has no dispersion term, so can put a state that dispersion binds, as it does a large adsorbed molecule, far too high.", "search": "Each changed surface was searched with the potential PET-MAD-S 1.6, learned from r²SCAN without spin, with D3(BJ) added, in 432 to 480 relaxations from random starts, short hot dynamics, ligands placed anew and hops of anions. Only forms in which every ligand is whole and bonded to the reacting atom, and no other metal atom has moved by over 1.6 Å, were counted. Those counts include a deeper search, from new starts and with more moves of anions, for the surface with 2 CH₃ on its Ga atom and 2 F fewer, the surface with 3 CH₃ on its Ga atom and 3 F fewer and the surface without its Ga atom and 3 F. The vacancy was also searched without the limit on moves, which gained 0.1 eV at most. Molecules' shapes and spins were searched with the learned potential OrbMol-v2. DFT relaxed the lowest one or few of each, and its own lowest is given. A lower form may exist.", "crystal": "The bulk crystal is GaF₃ in the space group R-3c, relaxed in r²SCAN+rVV10, with a 5×5×5 mesh of k-points."}, "known_errors": ["This sort missed our check against the temperatures at which chlorosilanes and TiCl₄ begin to etch fluoride powders, which tests only an order. Over 17 cases, the energy of an atom's whole removal from one flat face in r²SCAN+rVV10 put 28 of 38 like pairs (74%) in the measured order, where the mark was 75% and chance gives 50%. Those cases rest on seven slabs, and no other ligand or sort of surface was tested.", "A search with twice the effort and another seed led DFT to a form of one of the changed surfaces over 0.1 eV lower in 11 of 46 repeated cases (by up to 1.33 eV). Those repeats were made without any deeper search. On halides, slabs with 1.5 to 2.1 times the atoms changed 12 cases' energies by 0.076 eV on average (2.1% of their mean size), and by at most 0.22. VASP, on the same structures and where it found the same total moments, changed 26 cases' energies by 0.035 eV on average (1.3% of their mean size), and by at most 0.18. A finer k-mesh changed 24 cases' energies by 0.007 eV on average (0.2% of their mean size), and by at most 0.08.", "With two or more ligands on the atom, one search alone can miss a far lower form. ", "Molecules and crystals passed our check of the changes between like cases, against measured or tabulated enthalpies, which include the vibrations that these energies lack. r²SCAN+rVV10's mean errors, with their shares of the enthalpies' mean size, were 0.17 eV (5%) for 19 sublimations of halides, 0.10 eV (9%) for 13 gaseous dimers and adducts, 0.31 eV (33%) for 9 gas reactions that each exchange two to four F for Cl (half of it from InF₃ alone) and 0.33 eV (35%) for 4 reactions that form gaseous acetylacetonates. In the first two groups its values mostly lie above the enthalpies. On r²SCAN+rVV10's structures the four shares were 4, 8, 50 and 52% in HSE06-D3(BJ); 11, 10, 39 and 46% in rev-vdW-DF2; 43, 42, 41 and 53% in RPBE; 4, 5, 35 and 24% in ωB97M-V.", "Energies are electronic ones, extrapolated to no smearing, with no zero-point, thermal or entropy terms and no spin–orbit coupling. They hold for this slab and coverage, and the slab's size wasn't varied for this case.", "These are differences between minima. No barrier was calculated, nor any decomposition of the ligands, and each gas is the one written molecule, though some would condense or form larger ones."], "values": [{"quantity": "energy to take up the last ligand from its acid", "definition": "[the surface with 2 CH₃ on its Ga atom and 2 F fewer] + CH₄ → [the surface with 3 CH₃ on its Ga atom and 3 F fewer] + HF", "eV": {"r²SCAN+rVV10": 2.03, "HSE06-D3(BJ)": 1.87, "rev-vdW-DF2": 1.79, "RPBE": 1.93, "ωB97M-V": 1.94}, "agreement": "The 4 methods with dispersion agree on the sign, and span 0.24 eV, or 12% of r²SCAN+rVV10's value. RPBE, without dispersion, has the same sign as r²SCAN+rVV10."}, {"quantity": "energy for the atom to leave with its ligands", "definition": "[the surface with 3 CH₃ on its Ga atom and 3 F fewer] → [the surface without its Ga atom and 3 F] + Ga(CH₃)₃", "eV": {"r²SCAN+rVV10": 2.11, "HSE06-D3(BJ)": 1.92, "rev-vdW-DF2": 1.86, "RPBE": 0.82, "ωB97M-V": 2.03}, "agreement": "The 4 methods with dispersion agree on the sign, and span 0.25 eV, or 12% of r²SCAN+rVV10's value. RPBE, without dispersion, has the same sign as r²SCAN+rVV10."}, {"quantity": "energy for the atom to leave as its plain halide", "definition": "[the starting surface] → [the surface without its Ga atom and 3 F] + GaF₃", "eV": {"r²SCAN+rVV10": 3.0, "HSE06-D3(BJ)": 2.49, "rev-vdW-DF2": 2.16, "RPBE": 0.95, "ωB97M-V": 2.8}, "agreement": "The 4 methods with dispersion agree on the sign, and span 0.84 eV, or 28% of r²SCAN+rVV10's value. RPBE, without dispersion, has the same sign as r²SCAN+rVV10."}, {"quantity": "energy of the whole removal from this site", "definition": "[the starting surface] + 3 CH₄ → [the surface without its Ga atom and 3 F] + Ga(CH₃)₃ + 3 HF", "eV": {"r²SCAN+rVV10": 6.03, "HSE06-D3(BJ)": 5.18, "rev-vdW-DF2": 5.0, "RPBE": 3.81, "ωB97M-V": 5.61}, "agreement": "The 4 methods with dispersion agree on the sign, and span 1.03 eV, or 17% of r²SCAN+rVV10's value. RPBE, without dispersion, has the same sign as r²SCAN+rVV10."}, {"quantity": "energy of the whole removal from the bulk crystal", "definition": "[one Ga atom's share of the bulk crystal] + 3 CH₄ → Ga(CH₃)₃ + 3 HF", "eV": {"r²SCAN+rVV10": 5.96, "HSE06-D3(BJ)": 5.22, "rev-vdW-DF2": 5.06, "RPBE": 4.01, "ωB97M-V": 5.56}, "agreement": "The 4 methods with dispersion agree on the sign, and span 0.90 eV, or 15% of r²SCAN+rVV10's value. RPBE, without dispersion, has the same sign as r²SCAN+rVV10."}, {"quantity": "dimerisation energy of the product", "definition": "2 Ga(CH₃)₃ → (Ga(CH₃)₃)₂", "eV": {"r²SCAN+rVV10": -0.46, "HSE06-D3(BJ)": -0.32, "rev-vdW-DF2": -0.25, "RPBE": 0.3, "ωB97M-V": -0.3}, "agreement": "The 4 methods with dispersion agree on the sign, and span 0.21 eV, or 46% of r²SCAN+rVV10's value. RPBE, without dispersion, has the opposite sign to r²SCAN+rVV10."}, {"quantity": "energy to take up the last ligand from another reagent", "definition": "[the surface with 2 CH₃ on its Ga atom and 2 F fewer] + Al(CH₃)₃ → [the surface with 3 CH₃ on its Ga atom and 3 F fewer] + AlF(CH₃)₂", "eV": {"r²SCAN+rVV10": -0.14, "HSE06-D3(BJ)": -0.17, "rev-vdW-DF2": -0.31, "RPBE": -0.13, "ωB97M-V": -0.17}, "agreement": "The 4 methods with dispersion agree on the sign, and span 0.17 eV, or 121% of r²SCAN+rVV10's value. RPBE, without dispersion, has the same sign as r²SCAN+rVV10."}, {"quantity": "energy of the whole removal from this site by that reagent", "definition": "[the starting surface] + 3 Al(CH₃)₃ → [the surface without its Ga atom and 3 F] + Ga(CH₃)₃ + 3 AlF(CH₃)₂", "eV": {"r²SCAN+rVV10": -0.48, "HSE06-D3(BJ)": -0.94, "rev-vdW-DF2": -1.31, "RPBE": -2.37, "ωB97M-V": -0.74}, "agreement": "The 4 methods with dispersion agree on the sign, and span 0.83 eV, or 173% of r²SCAN+rVV10's value. RPBE, without dispersion, has the same sign as r²SCAN+rVV10."}], "notes": ["In the search for the surface with 2 CH₃ on its Ga atom and 2 F fewer, the learned potential met a form 0.18 eV below its own lowest, in which a ligand broke up or bonded to another atom than a metal's, and which DFT didn't calculate. That form was passed over, so the state may be metastable.", "In the search for the surface with 3 CH₃ on its Ga atom and 3 F fewer, the learned potential met a form 2.02 eV below its own lowest, in which a ligand broke up or bonded to another atom than a metal's, and which DFT didn't calculate. That form was passed over, so the state may be metastable.", "With 3 CH₃, the Ga atom has moved 2.1 Å from its site, and is already partly removed.", "With 3 CH₃, a ligand is mainly bonded to a neighbouring Ga atom."], "states": {"about": "All of these are r²SCAN+rVV10's, unless a key names another method. An atom's number is its place in the cell, and a bonded neighbour is any atom within about 1.3 times the sum of the covalent radii. A slab's gap and edges are those of the whole thin slab at its k-points, surface states and underside included, so they aren't the material's own. Where a molecule has no bound empty level, its LUMO is a state of its box. The dipole is the whole cell's, and is positive where its positive end is on top. Numbers differ from state to state. Positions are those of the reacting atom, its ligands and their bonded neighbours, or of the atoms around a vacancy, with the vacuum along +z.", "each": [{"state": "the starting surface", "formula": "Ga₄₉F₁₄₇", "bonded_neighbours_Å": {"Ga193": "F195 1.72, F194 1.91, F196 1.93, F177 1.97, F184 1.98, F172 2.29"}, "bonds_that_tie_it_to_the_surface_Å": {"Ga193": [1.91, 1.93, 1.97, 1.98, 2.29]}, "bader_charges_e": {"Ga193": 2.18}, "gap_eV": {"r²SCAN+rVV10": 4.47, "HSE06-D3(BJ)": 6.02}, "band_edges_from_the_vacuum_eV": {"r²SCAN+rVV10": {"highest_filled": -10.18, "lowest_empty": -5.71}, "HSE06-D3(BJ)": {"highest_filled": -11.37, "lowest_empty": -5.35}}, "dipole_e_Å": 0.08, "positions_Å": "F172 0.56 9.53 14.96; F177 -1.67 8.30 16.71; F184 1.10 10.98 16.79; Ga193 -0.15 9.48 17.13; F194 -1.40 10.79 16.54; F195 -0.20 9.50 18.85; F196 1.08 8.05 16.71"}, {"state": "the surface with 2 CH₃ on its Ga atom and 2 F fewer", "formula": "Ga₄₉C₂H₆F₁₄₅", "other_starts_relaxed_by_dft_lie_higher_by_eV": [0.5], "bonded_neighbours_Å": {"Ga193": "C195 1.92, C199 1.93, F194 1.97, F184 2.05"}, "bonds_that_tie_it_to_the_surface_Å": {"Ga193": [1.97, 2.05]}, "ligands'_bonds_to_metal_atoms_Å": ["CH₃: C195–Ga193 1.92", "CH₃: C199–Ga193 1.93"], "rise_from_its_starting_place_Å": 0.98, "bader_charges_e": {"Ga193": 1.52, "C195": -0.42, "C199": -0.41, "sum over the ligands": -0.66}, "gap_eV": {"r²SCAN+rVV10": 2.63, "HSE06-D3(BJ)": 3.57}, "dipole_e_Å": 0.78}, {"state": "the surface with 3 CH₃ on its Ga atom and 3 F fewer", "formula": "Ga₄₉C₃H₉F₁₄₄", "other_starts_relaxed_by_dft_lie_higher_by_eV": [0.0, 0.01, 0.01], "bonded_neighbours_Å": {"Ga193": "C202 1.93, C194 1.93, F184 1.98"}, "bonds_that_tie_it_to_the_surface_Å": {"Ga193": [1.98]}, "ligands'_bonds_to_metal_atoms_Å": ["CH₃: C194–Ga193 1.93", "CH₃: C198–Ga29 1.98, C198–Ga193 2.55", "CH₃: C202–Ga193 1.93"], "rise_from_its_starting_place_Å": 1.29, "bader_charges_e": {"Ga193": 1.43, "C194": -0.42, "C198": -0.44, "C202": -0.41, "sum over the ligands": -0.98}, "gap_eV": {"r²SCAN+rVV10": 3.39, "HSE06-D3(BJ)": 4.37}, "band_edges_from_the_vacuum_eV": {"r²SCAN+rVV10": {"highest_filled": -8.0, "lowest_empty": -4.61}, "HSE06-D3(BJ)": {"highest_filled": -8.6, "lowest_empty": -4.23}}, "dipole_e_Å": 1.3, "positions_Å": "Ga29 -2.05 11.22 15.06; F184 1.33 11.77 16.75; Ga193 0.58 11.01 18.42; C194 1.21 9.18 18.49; H195 1.39 8.89 19.52; H196 0.47 8.50 18.07; H197 2.14 9.09 17.93; C198 -1.50 10.98 16.94; H199 -1.10 11.96 17.21; H200 -0.79 10.14 16.91; H201 -2.34 10.72 17.57; C202 0.27 12.60 19.45; H203 1.13 12.82 20.07; H204 0.08 13.45 18.79; H205 -0.60 12.47 20.10"}, {"state": "CH₄", "formula": "CH₄", "bonded_neighbours_Å": {"H1": "C2 1.09"}, "bader_charges_e": {"H1": -0.01, "C2": 0.02}}, {"state": "HF", "formula": "HF", "bonded_neighbours_Å": {"H1": "F2 0.92"}, "bader_charges_e": {"H1": 0.72, "F2": -0.72}}, {"state": "the surface without its Ga atom and 3 F", "formula": "Ga₄₈F₁₄₄", "other_starts_relaxed_by_dft_lie_higher_by_eV": [0.28, 0.46], "bonded_neighbours_Å": {"F172": "Ga44 1.84, Ga48 1.94", "F184": "Ga48 1.74", "F177": "Ga15 1.74", "Ga44": "F173 1.83, F96 1.84, F172 1.84, F171 1.85, F175 1.85", "Ga29": "F78 1.83, F135 1.84, F116 1.84, F77 1.85, F97 1.85"}, "gap_eV": {"r²SCAN+rVV10": 4.49, "HSE06-D3(BJ)": 6.03}, "dipole_e_Å": 0.01, "positions_Å": "Ga29 -2.14 11.32 14.68; Ga44 1.17 7.77 14.68; F172 1.01 9.45 15.44; F177 -2.69 8.33 16.70; F184 1.10 11.87 16.70"}, {"state": "Ga(CH₃)₃", "formula": "GaC₃H₉", "bonded_neighbours_Å": {"Ga1": "C2 1.96, C10 1.96, C6 1.96"}, "bader_charges_e": {"Ga1": 1.31, "C2": -0.41, "C6": -0.41, "C10": -0.41}, "homo_lumo_gap_eV": {"r²SCAN+rVV10": 5.42, "HSE06-D3(BJ)": 6.16}, "positions_Å": "Ga1 8.74 8.61 8.42; C2 7.16 9.17 7.39; H3 6.91 10.22 7.52; H4 7.32 8.97 6.33; H5 6.30 8.57 7.69; C6 9.43 6.78 8.24; H7 9.49 6.30 9.21; H8 8.82 6.16 7.58; H9 10.44 6.81 7.84; C10 9.66 9.84 9.65; H11 10.71 9.93 9.37; H12 9.22 10.83 9.66; H13 9.63 9.44 10.66"}, {"state": "GaF₃", "formula": "GaF₃", "bonded_neighbours_Å": {"Ga1": "F4 1.72, F2 1.72, F3 1.72"}, "bader_charges_e": {"Ga1": 2.07, "F4": -0.69}}, {"state": "(Ga(CH₃)₃)₂", "formula": "Ga₂C₆H₁₈", "bonded_neighbours_Å": {"Ga1": "C6 1.96, C10 1.96, C19 2.19, C2 2.20", "Ga14": "C23 1.96, C15 1.96, C2 2.19, C19 2.20"}, "bader_charges_e": {"Ga1": 1.32, "Ga14": 1.32, "C23": -0.39}}, {"state": "Al(CH₃)₃", "formula": "AlC₃H₉", "bonded_neighbours_Å": {"Al1": "C2 1.95, C10 1.95, C6 1.95"}, "bader_charges_e": {"Al1": 2.35, "C10": -0.75}}, {"state": "AlF(CH₃)₂", "formula": "AlC₂H₆F", "bonded_neighbours_Å": {"Al1": "F2 1.66, C3 1.94, C7 1.94"}, "bader_charges_e": {"Al1": 2.41, "F2": -0.89, "C7": -0.77}}]}, "run_times": ["r²SCAN+rVV10 relaxation in our DFT code, with the learned potential PET-MAD choosing the steps, 13 runs (192 to 205 atoms): 109 to 699 s each on 16 vCPUs (AMD EPYC, Intel Xeon).", "r²SCAN+rVV10 single point in our DFT code, with a search for lower electronic states, 13 runs (192 to 205 atoms): 132 to 523 s each on 16 vCPUs (AMD EPYC, Intel Xeon, Intel Xeon 6975P-C).", "search for low forms with the learned potential PET-MAD and D3(BJ), 10 runs (192 to 205 atoms): 2,170 to 6,119 s each on 16 vCPUs (AMD EPYC, Intel Xeon).", "rev-vdW-DF2 single point in our DFT code, with a search for lower electronic states, 5 runs (192 to 205 atoms): 103 to 166 s each on 16 vCPUs (AMD EPYC, Intel Xeon).", "RPBE single point in our DFT code, with a search for lower electronic states, 5 runs (192 to 205 atoms): 83 to 362 s each on 16 vCPUs (AMD EPYC, Intel Xeon).", "HSE06-D3(BJ) single point in our DFT code, with a search for lower electronic states, 3 runs (192 to 196 atoms): 747 to 936 s each on 16 vCPUs (Intel Xeon).", "a run of our DFT code that needed more memory, 3 runs (192 to 196 atoms): 757 to 2,303 s each on 16 vCPUs (AMD EPYC, Intel Xeon).", "ωB97M-V single point in our DFT code, with a search for lower electronic states, 3 runs (192 to 196 atoms): 1,040 to 5,273 s each on 32 vCPUs (AMD EPYC, Intel Xeon).", "HSE06-D3(BJ) single point in our DFT code, with a search for lower electronic states, 2 runs (202 to 205 atoms): 26 s each on one H100.", "ωB97M-V single point in our DFT code, with a search for lower electronic states, 2 runs (202 to 205 atoms): 71 to 82 s each on one H100.", "search for a molecule's low forms with the learned potential OrbMol-v2, 7 runs (2 to 25 atoms): 12 to 87 s each on 8 vCPUs (AMD EPYC).", "r²SCAN+rVV10 relaxation of a molecule in our DFT code, with the learned potential OrbMol-v2 choosing the steps, 7 runs (2 to 26 atoms): 12 to 130 s each on 16 vCPUs (AMD EPYC).", "r²SCAN+rVV10 single point of a molecule in our DFT code, with a search for lower electronic states, 6 runs (2 to 13 atoms): 29 to 50 s each on 8 vCPUs (AMD EPYC).", "rev-vdW-DF2 single point of a molecule in our DFT code, with a search for lower electronic states, 6 runs (2 to 13 atoms): 18 to 33 s each on 8 vCPUs (AMD EPYC).", "RPBE single point of a molecule in our DFT code, with a search for lower electronic states, 6 runs (2 to 13 atoms): 9 to 19 s each on 8 vCPUs (AMD EPYC).", "HSE06-D3(BJ) single point of a molecule in our DFT code, with a search for lower electronic states, 5 runs (2 to 13 atoms): 19 to 41 s each on 8 vCPUs (AMD EPYC).", "ωB97M-V single point of a molecule in our DFT code, with a search for lower electronic states, 3 runs (2 to 5 atoms): 61 to 72 s each on 8 vCPUs (AMD EPYC).", "HSE06-D3(BJ) single point of a molecule in our DFT code, with a search for lower electronic states, 2 runs (13 to 26 atoms): 10 to 14 s each on one H200.", "ωB97M-V single point of a molecule in our DFT code, with a search for lower electronic states, 4 runs (10 to 26 atoms): 19 s each on one H200.", "r²SCAN+rVV10 single point of a molecule in our DFT code, with a search for lower electronic states (26 atoms): 44 s on 16 vCPUs (AMD EPYC).", "rev-vdW-DF2 single point of a molecule in our DFT code, with a search for lower electronic states (26 atoms): 25 s on 16 vCPUs (AMD EPYC).", "RPBE single point of a molecule in our DFT code, with a search for lower electronic states (26 atoms): 14 s on 16 vCPUs (AMD EPYC).", "a run of our DFT code that needed more memory, 2 runs (10 to 13 atoms): 31 to 49 s each on 8 vCPUs (AMD EPYC).", "r²SCAN+rVV10 single point of the bulk crystal in our DFT code, with a search for lower electronic states (8 atoms): 5 s on 16 vCPUs (AMD EPYC).", "rev-vdW-DF2 single point of the bulk crystal in our DFT code, with a search for lower electronic states (8 atoms): 5 s on 16 vCPUs (AMD EPYC).", "RPBE single point of the bulk crystal in our DFT code, with a search for lower electronic states (8 atoms): 4 s on 16 vCPUs (AMD EPYC).", "HSE06-D3(BJ) single point of the bulk crystal in our DFT code, with a search for lower electronic states (8 atoms): 56 s on 16 vCPUs (AMD EPYC).", "ωB97M-V single point of the bulk crystal in our DFT code, with a search for lower electronic states (8 atoms): 18 s on one H200."]}